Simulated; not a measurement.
{"formula": "Cs2KCrCl6", "space_group": "Fm-3m", "property": "relaxed structure and formation energy", "method": {"name": "r²SCAN+U+rVV10 (U = 1 eV on Cr)", "program": "dft", "known_error": "On oxides and halides with a U in our tests, it missed measured formation enthalpies by 0.03 eV per atom and volumes by 2% on average. Its competing phases and elements may have used any of our builds. Put on one zero, their energies agreed within 0.13 meV per atom in nine of ten, but about one magnetic run in fifty ended in another state."}, "notes": ["A learned potential took the relaxation's first steps, and DFT finished it. No distortion of lower symmetry was looked for, except any that an order of spins or orbitals brings, so the crystal may be unstable against one.", "The hull is built from a list of measured and predicted phases of these elements, in the same method. Most of those were relaxed by a learned potential and then loosely by DFT, which in a few left the potential's cell as it was.", "The energies of the metals with a U, and of O₂, F₂ and Cl₂, each have a shift that is fitted to measured formation enthalpies.", "The formation energy is relative to bcc Cs, bcc K, Cr's fitted energy and Cl₂'s fitted energy.", "Our list of phases has no other structure of this formula, so none was compared.", "The relaxed crystal is itself among the listed phases, one from the Materials Project.", "Its gap is called direct or indirect in the zone of the magnetic cell, which is twice as large as the crystal's primitive cell and folds its bands.", "In our tests on five chlorides and bromides, the gap in r²SCAN with a U was up to 1.5 eV too narrow.", "r²SCAN+U+rVV10 can choose the wrong magnetic order, or give one to a crystal that really has none."], "values": {"formation_energy_eV_per_atom": -2.004, "energy_above_hull_meV_per_atom": 0, "band_gap_eV": 3.19, "gap_is_direct": true, "least_direct_gap_eV": 3.19, "density_g_per_cm3": 3.21, "volume_Å3_per_atom": 29.5, "magnetic_order": "antiferromagnetic", "kind_of_order_is_decided_in_this_method": true, "net_moment_μB_per_formula_unit": 0.0, "dimensions_of_bonding": 3, "is_polar": false, "nearest_neighbours_Å": {"Cr–Cl": 2.35, "K–Cl": 2.93, "Cs–Cl": 3.75}, "neighbours": {"Cs": "12 Cl at 3.75 Å [CsCl₁₂ cuboctahedron]", "K": "6 Cl at 2.93 Å [KCl₆ octahedron]", "Cr": "6 Cl at 2.35 Å [CrCl₆ octahedron]", "Cl": "1 Cr at 2.35 Å, 1 K at 2.93 Å and 4 Cs at 3.75 Å"}, "lowest_mixture_of_other_formulas": [{"formula": "Cs3Cr2Cl9", "space_group": "P6_3/mmc", "share_of_atoms": 0.7, "formation_energy_eV_per_atom": -1.889, "structure_is_from": "the Materials Project"}, {"formula": "KCl", "space_group": "Fm-3m", "share_of_atoms": 0.2, "formation_energy_eV_per_atom": -2.232, "structure_is_from": "the Materials Project"}, {"formula": "CsCl", "space_group": "Pm-3m", "share_of_atoms": 0.1, "formation_energy_eV_per_atom": -2.285, "structure_is_from": "the Materials Project"}], "energy_above_that_mixture_meV_per_atom": -7}, "structure": {"cell": {"a": 10.567}, "sites": [["Cs", "8c", 0.25, 0.25, 0.25], ["K", "4a", 0, 0, 0], ["Cr", "4b", 0.5, 0.5, 0.5], ["Cl", "24e", 0.2771, 0, 0]], "relaxed_in": "r²SCAN+U+rVV10 (U = 1 eV on Cr)", "before_relaxation": {"source": "a calculated one from the Materials Project", "space_group": "Fm-3m", "cell": {"a": 10.67}, "sites": [["Cs", "8c", 0.25, 0.25, 0.25], ["K", "4a", 0, 0, 0], ["Cr", "4b", 0.5, 0.5, 0.5], ["Cl", "24e", 0.2789, 0, 0]]}}, "notes_on_the_results": {"notes": ["The spins lie 7.5 Å or more apart and hardly couple, so they would be paramagnetic at all but the lowest temperatures.", "Occupations of the d shells' natural orbitals, out of 1 for each spin, with U = 1 eV on Cr: Cr, majority 0.98 × 3, 0.36 × 2 and minority 0.25 × 2, 0.08 × 3."]}, "run_times": {"relaxation_and_ground_state": ["r²SCAN+U+rVV10 single point, 7 runs (spin-polarised): from 7 s (10 atoms, 3×3×3 k-mesh, light settings) to 20 s (10 atoms, 5×5×5 k-mesh) on 4 vCPUs (AMD EPYC), summing to 88 s.", "r²SCAN+U+rVV10 single point (20 atoms, 64 k-points, spin-polarised): 9 s on 16 vCPUs (AMD EPYC).", "r²SCAN+U+rVV10 relaxation (10 atoms, 3×3×3 k-mesh, spin-polarised, 5 steps): 13 s on 4 vCPUs (AMD EPYC).", "r²SCAN+U+rVV10 single point (10 atoms, 3×3×3 k-mesh, light settings): 8 s on 4 vCPUs (AMD EPYC).", "r²SCAN+U+rVV10 single point with band energies, 2 runs (20 atoms, 64 k-points, spin-polarised): 16 s (bands at 24 k-points) and 17 s (bands at 26 k-points) on 16 vCPUs (AMD EPYC).", "Together these used 18 vCPU-minutes."]}}